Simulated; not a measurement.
{"formula": "Sc2Rh3Au3", "space_group": "Pmmm", "property": "optical response and colour of a metal", "method": {"name": "r²SCAN", "program": "dft", "known_error": "In our tests on 21 metals, its reflectance near 633 nm missed the measured one by 4 percentage points in the median, but by 19 to 28 in copper, TiN and AuAl₂, and in an earlier test by 38 in VN."}, "notes": ["The spectrum is that of independent particles, without local fields or spin–orbit coupling. The free electrons' damping isn't calculated, but taken as 0.1 eV. The transitions between bands are smeared by 0.1 eV, and their lifetimes, which would smooth peaks and dips, are left out.", "A reflectance is a flat surface's at normal incidence, and the colour is that of its mirror reflection in daylight. They and ε are means over polarisations. The film is free-standing and has that mean ε, and the sunlight is AM1.5G. The sphere is far smaller than the wavelength, and a value for a range is a mean over photon energy.", "r²SCAN puts the filled d bands of Au too high, so any transitions from them begin too low, in a true metal by some tenths of an eV.", "The lowest plasmon is taken as the first energy at which ε₁ rises through zero with an ε₂ under 2, or under 5 if that zero is sharp. The strongest peak of energy loss can lie far higher. Over 8 eV ε₁ often grazes zero, so the plasmon can be many eV wide, and another zero could have counted. Its energy hasn't been tested against measurement."], "values": {"unscreened_plasma_energy_of_free_electrons_eV": 3.94, "least_unscreened_plasma_energy_over_polarisations_eV": 3.54, "polarisation_of_plasmon_and_onset": "along b", "lowest_plasmon_eV": 10.99, "interband_onset_eV": null, "reflectance_percent": {"450 nm": 61, "550 nm": 62, "633 nm": 60, "650 nm": 59}, "permittivity_at_633_nm": {"ε1": 12, "ε2": 36}, "interband_ε2": {"0.5 eV": 49, "0.75 eV": 25, "1 eV": 14, "1.25 eV": 18, "1.5 eV": 21, "2 eV": 36, "3 eV": 20, "5 eV": 6.7}, "colour_CIELAB": {"L*": 82, "a*": 0, "b*": 1, "C*": 1}, "sunlight_absorbed_by_an_opaque_piece_percent": 42, "daylight_through_a_10_nm_film_percent": 12, "width_of_hyperbolic_range_eV": 0.0, "absorption_of_a_small_sphere_in_water_um2_per_um3": {"400 to 700 nm": 9.8, "700 to 1350 nm": 4.1}, "mean_interband_ε2_from_800_to_2500_nm": 23}, "structure": {"cell": {"a": 4.043, "b": 4.091, "c": 7.784}, "sites": [["Sc", "2q", 0, 0, 0.2365], ["Rh", "1b", 0.5, 0, 0], ["Rh", "1d", 0.5, 0, 0.5], ["Rh", "1e", 0, 0.5, 0], ["Au", "1g", 0, 0.5, 0.5], ["Au", "2t", 0.5, 0.5, 0.2452]], "relaxed_in": "r²SCAN", "starting_structure": "a calculated one from the Alexandria database"}, "ground_state": {"method": "r²SCAN", "program": "dft", "energy_above_hull_meV_per_atom": 0, "magnetic_order": "none"}, "notes_on_the_results": {"notes": ["The free electrons' plasma energy is 3.94 eV (3.8 along a, 4.5 along b and 3.5 along c). The plasmon is given for light polarised along b, where the crystal conducts best. That polarisation's ε₁ first rises through zero at 1.05 eV, but with an ε₂ of 18 that is too damped to count as a plasmon. The lowest zero that is sharp, or has little loss, is the plasmon at 10.99 eV.", "Up to 8 eV, the mean ε₂ of the transitions between bands has local peaks of 37 at 2.0 eV and 4.6 at 6.9 eV. For light polarised along b, the ε₂ of the transitions between bands is already over 1 at 0.3 eV, the lowest energy that is looked at, so no onset is given. A clear window, in which it stays under 1 just above the plasmon, is looked for only where the plasmon lies under 5 eV.", "Between 0.5 and 5 eV, a small sphere of it in water absorbs with its most prominent peak at 0.96 eV, where its cross-section for each volume is 5.7 μm² per μm³ and ε is 1.6 + 15i for the polarisation that absorbs most. By 5 eV that cross-section has risen further, to 77. The sphere's plasmon needs ε₁ near −3.5 and a small ε₂.", "From 6.24 eV to 6.75 eV, ε₁ is negative for one polarisation and positive for another, and that is the widest of several such stretches. But to count as hyperbolic it has to be larger in size than ε₂ in both, and no such range is 0.05 eV wide. Within that stretch it comes nearest at 6.40 eV, where ε is −1.4 + 3.7i along a, 0.90 + 4.4i along b and −2.3 + 3.4i along c."]}, "run_times": {"this_property": ["r²SCAN single point with independent-particle optics (8 atoms, 448 k-points, 224-point k-mesh for the optics, 131 bands, k·p interpolation between the k-points): 88 s on 4 vCPUs (AMD EPYC)."]}}